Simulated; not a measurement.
{"formula": "CoP2O7", "space_group": "P-1", "property": "magnetic ordering temperature, exchange couplings and magnons", "method": {"name": "r²SCAN+U (U = 2.3 eV on Co) fit to collinear orders' energies, with a classical Monte Carlo", "program": "The DFT code and UppASD 6.0.2", "known_error": "On oxides and fluorides with a U it was mostly too low, and came within a quarter of the measured ordering temperature for 7 of 9 in our first test but only 1 of 11 in a second, where it gave 0.1 to 2 times the measured one, and it was far too high for a ferromagnetic iodide."}, "notes": ["The couplings are from the energies of collinear orders, with the relaxed crystal held. 26 runs were made, in cells of up to 40 atoms. The k-meshes have 20 to 48 points.", "The magnons are from linear spin-wave theory without anisotropy.", "The Curie–Weiss temperature is much rougher than an ordering temperature, and can have the wrong sign where couplings compete.", "A coupling's neighbours are the number of such pairs that an atom of its first site has, on average.", "With the same couplings, quantum spins S would have mean-field and Curie–Weiss temperatures (S + 1)/S times as large as these classical ones.", "With a U the couplings and magnons may still be too strong. Classical spins order too low, which can hide that in the temperature.", "An element's sites are numbered as they come in the structure.", "The remaining notes are on the crystal's structure and ground state.", "In our tests on oxides, the gap in r²SCAN with a U missed measured ones by 0.5 eV on average, and was about as often too wide as too narrow.", "r²SCAN+U can choose the wrong magnetic order, or give one to a crystal that really has none."], "caution": "Some of these results are doubtful; see the notes after them.", "structure": {"cell": {"a": 4.607, "b": 6.686, "c": 7.665, "alpha": 91.28, "beta": 92.78, "gamma": 105.55}, "sites": [["Co", "1a", 0, 0, 0], ["Co", "1h", 0.5, 0.5, 0.5], ["P", "2i", 0.0268, 0.6381, 0.2622], ["P", "2i", 0.3902, 0.7577, 0.81], ["O", "2i", 0.142, 0.3323, 0.5771], ["O", "2i", 0.1395, 0.8312, 0.1598], ["O", "2i", 0.1934, 0.5351, 0.8647], ["O", "2i", 0.2, 0.9126, 0.8205], ["O", "2i", 0.3022, 0.5563, 0.302], ["O", "2i", 0.3409, 0.21, 0.0575], ["O", "2i", 0.4559, 0.7412, 0.6183]], "relaxed_in": "r²SCAN+U (U = 2.3 eV on Co)", "starting_structure": "a calculated one from the Open Quantum Materials Database"}, "values": {"neel_temperature_K": 8.7, "mean_field_temperature_K": 12, "curie_weiss_temperature_K": 2.2, "model_keeps_the_order": true, "magnon_bandwidth_meV": 11, "fastest_magnon_speed_km_per_s": 2.8, "slowest_magnon_speed_km_per_s": 0.97, "mean_spins_with_what_they_induce_μB": {"Co1": 1.0, "Co2": 1.0}, "chief_couplings": [{"pair": "Co1–Co1", "distance_Å": 4.61, "neighbours": 2, "spins": "parallel", "J_meV": 0.08}, {"pair": "Co1–Co1", "distance_Å": 6.69, "neighbours": 2, "spins": "opposed", "J_meV": -0.06}, {"pair": "Co1–Co1", "distance_Å": 7.03, "neighbours": 2, "spins": "opposed", "J_meV": -0.04}, {"pair": "Co2–Co2", "distance_Å": 4.61, "neighbours": 2, "spins": "parallel", "J_meV": -0.27}, {"pair": "Co1–Co2", "distance_Å": 5.06, "neighbours": 2, "spins": "opposed", "J_meV": -0.28}, {"pair": "Co1–Co2", "distance_Å": 5.34, "neighbours": 2, "spins": "parallel", "J_meV": 0.19}, {"pair": "Co1–Co2", "distance_Å": 5.92, "neighbours": 2, "spins": "parallel", "J_meV": 0.83}, {"pair": "Co1–Co2", "distance_Å": 5.96, "neighbours": 2, "spins": "opposed", "J_meV": -0.31}]}, "ground_state": {"method": "r²SCAN+U", "program": "dft", "energy_above_hull_meV_per_atom": 112, "magnetic_order": "antiferromagnetic"}, "notes_on_the_results": {"notes": ["Some of its fitted couplings may be false, so none of these values can be relied on.", "They are fitted to E = −Σ J e·e over pairs of unit vectors, so a positive J favours parallel spins. There are 14 couplings, out to 8.7 Å, which take in those of longer bonds. Of the couplings, 6 are too small to tell from none, and taken as none. The fit has no separate term for 2 bonds within that reach, the shortest at 7.62 Å, so their couplings are either missing or taken in by others. The fit misses the energies by 0.03 meV per spin, where those energies span 3.2 meV per spin.", "All of one atom's couplings add up to: Co1 +3.58, Co2 +2.67 meV. In such a sum each counts as positive where it favours this order. In the model, parallel spins lie 1.3 meV per spin above this order, with the structure held.", "In the model this order is stable against every small turn, so no spiral, canting or other order lies lower.", "The fit has strong couplings of opposite signs at about 5.9 Å. They may stand in for a longer bond that it lacks, in which case its ordering temperature and magnons may be far off."]}, "run_times": {"this_property": ["r²SCAN+U single point, 26 runs (spin-polarised): from 11 s (20 atoms, 48 k-points) to 35 s (40 atoms, 36 k-points) on 16 vCPUs, summing to 9.1 min.", "UppASD, classical Heisenberg Monte Carlo temperature scan with the model's ground state and spin waves (4 spins and 24 couplings per cell, supercells of some thousands of spins): 26 s on 16 vCPUs (AMD EPYC).", "Together these used 2.5 vCPU-hours."]}}